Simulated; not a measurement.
{"formula": "RbYMgTe3", "space_group": "P2_1/m", "property": "relaxed structure and formation energy", "method": {"name": "r²SCAN+rVV10", "program": "dft"}, "notes": ["A learned potential took the relaxation's first steps, and DFT finished it. No distortion of lower symmetry was looked for, except any that an order of spins or orbitals brings, so the crystal may be unstable against one.", "The values with spin–orbit coupling rest on a further run, with no atom moved. All the others leave it out.", "The hull is built from a list of measured and predicted phases of these elements, in the same method. Most of those were relaxed by a learned potential and then loosely by DFT, which in a few left the potential's cell as it was.", "In our tests the cohesive energies of 22 transition metals missed by 0.4 eV per atom on average, and a compound carries its elements' errors in proportion.", "A label such as Te1 counts that element's sites, in the structure's order.", "The formation energy is relative to bcc Rb, hcp Y (ferromagnetic in r²SCAN+rVV10, unlike the real metal; the moments lower that metal by about 40 meV per Y atom), hcp Mg and trigonal Te.", "Our list of phases has no other structure of this formula, so none was compared.", "The gap in r²SCAN+rVV10 is typically 20 to 30% too narrow, by our tests.", "With spin–orbit coupling a gap in r²SCAN+rVV10 is usually too narrow, so it needn't be nearer the real one than the gap without."], "structure": {"cell": {"a": 9.711, "b": 4.499, "c": 10.615, "beta": 108}, "sites": [["Rb", "2e", 0.2122, 0.25, 0.2423], ["Y", "2e", 0.6704, 0.25, 0.133], ["Mg", "2e", 0.0841, 0.25, 0.6105], ["Te", "2e", 0.1104, 0.25, 0.8734], ["Te", "2e", 0.5326, 0.25, 0.8353], ["Te", "2e", 0.7847, 0.25, 0.4596]], "relaxed_in": "r²SCAN+rVV10", "before_relaxation": {"source": "a calculated one from the Alexandria database", "space_group": "P2_1/m", "cell": {"a": 9.94, "b": 4.538, "c": 10.902, "beta": 109.41}, "sites": [["Rb", "2e", 0.212, 0.25, 0.2373], ["Y", "2e", 0.6688, 0.25, 0.1339], ["Mg", "2e", 0.0847, 0.25, 0.6093], ["Te", "2e", 0.115, 0.25, 0.8693], ["Te", "2e", 0.5316, 0.25, 0.8392], ["Te", "2e", 0.786, 0.25, 0.4574]]}}, "values": {"formation_energy_eV_per_atom": -1.426, "energy_above_hull_meV_per_atom": 24, "cohesive_energy_eV_per_atom": 3.84, "band_gap_eV": 1.97, "gap_is_direct": true, "least_direct_gap_eV": 1.97, "density_g_per_cm3": 4.38, "volume_Å3_per_atom": 36.76, "magnetic_order": "none", "formation_energy_with_spin_orbit_eV_per_atom": -1.417, "band_gap_with_spin_orbit_eV": 1.73, "least_direct_gap_with_spin_orbit_eV": 1.73, "dimensions_of_bonding": 3, "is_polar": false, "nearest_neighbours_Å": {"Mg–Te": 2.72, "Y–Te": 3.03, "Rb–Te": 3.63}, "neighbours": {"Rb": "7 Te at 3.63 to 3.87 Å", "Y": "6 Te at 3.03 to 3.30 Å [YTe₆ octahedron, angles 85 to 94°]", "Mg": "4 Te (1 at 2.72, 2 at 2.80 and 1 at 2.85 Å) [MgTe₄ tetrahedron]", "Te1": "1 Mg at 2.72 Å, 2 Y at 3.11 Å and 3 Rb (1 at 3.73 and 2 at 3.74 Å)", "Te2": "3 Y (1 at 3.03 and 2 at 3.08 Å) and 2 Rb at 3.63 Å", "Te3": "3 Mg (2 at 2.80 and 1 at 2.85 Å), 1 Y at 3.30 Å and 2 Rb at 3.87 Å"}, "shortest_distances_of_other_pairs_Å": {"Mg–Mg": 3.3, "Y–Mg": 3.76}, "lowest_mixture_of_other_formulas": [{"formula": "RbYTe2", "space_group": "R-3m", "share_of_atoms": 0.667, "formation_energy_eV_per_atom": -1.66, "structure_is_by_analogy": true}, {"formula": "MgTe", "space_group": "P6_3mc", "share_of_atoms": 0.333, "formation_energy_eV_per_atom": -1.029, "structure_is_from": "the Materials Project"}], "energy_above_that_mixture_meV_per_atom": 24}, "notes_on_the_results": {"notes": ["Through its 6 Te, Y shares edges with 4 Y and 2 Mg, and a corner with 1 Mg. Through its 4 Te, Mg shares edges with 2 Y and 2 Mg, and corners with 1 Y and 2 Mg (Mg–Te–Mg 107°). That count leaves out Rb.", "No moments survive from a start with parallel spins.", "The band gap is direct, at Γ."], "on_the_method": {"known_error": "On compounds with a large volume per atom in our tests, it missed measured formation enthalpies by 0.06 eV per atom and volumes by 1.7% on average. Its competing phases and elements may have used any of our builds. Put on one zero, their energies agreed within 0.13 meV per atom in nine of ten, but about one magnetic run in fifty ended in another state."}}, "run_times": {"relaxation_and_ground_state": ["The learned potential PET-MAD, first guess at the structure, which DFT may not use (12 atoms): 12 s on 4 vCPUs (AMD EPYC).", "r²SCAN+rVV10 single point, 2 runs (12 atoms): 14 s (16 k-points) and 36 s (30 k-points, spin-polarised) on 4 vCPUs (Intel Xeon).", "r²SCAN+rVV10 relaxation, 2 runs (12 atoms): 8 s (30 k-points, 7 steps) and 14 s (80 k-points, 3 steps) on 16 vCPUs.", "r²SCAN+rVV10 single point with band energies, 2 runs (12 atoms, 30 k-points): 8 s (bands at 19 k-points) and 20 s (bands at 57 k-points) on 16 vCPUs (Intel Xeon).", "r²SCAN+rVV10+SOC single point with band energies, 2 runs (12 atoms, 16 k-points): 14 s (bands at 10 k-points) and 47 s (with a search for the band edges over many further k-points) on 16 vCPUs (Intel Xeon).", "Together these used 34 vCPU-minutes."]}}